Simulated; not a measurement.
{"formula": "ScPtIn4", "space_group": "Cmcm", "property": "relaxed structure and formation energy", "method": {"name": "r²SCAN", "program": "dft", "known_error": "On alloys and other crystals with few anions or none in our tests, it missed measured formation enthalpies by 0.05 eV per atom and volumes by 1.5% on average. Its competing phases and elements may have used any of our builds. Put on one zero, their energies agreed within 0.13 meV per atom in nine of ten, but about one magnetic run in fifty ended in another state."}, "notes": ["A learned potential took the relaxation's first steps, and DFT finished it. No distortion of lower symmetry was looked for, except any that an order of spins or orbitals brings, so the crystal may be unstable against one.", "The values with spin–orbit coupling rest on a further run, with no atom moved. All the others leave it out.", "The hull is built from a list of measured and predicted phases of these elements, in the same method. Most of those were relaxed by a learned potential and then loosely by DFT, which in a few left the potential's cell as it was.", "In our tests the cohesive energies of 22 transition metals missed by 0.4 eV per atom on average, and a compound carries its elements' errors in proportion.", "The states at the Fermi level are averaged over about 0.1 eV.", "A label such as In1 counts that element's sites, in the structure's order.", "The formation energy is relative to hcp Sc (ferromagnetic in r²SCAN, unlike the real metal; the moments lower that metal by about 40 meV per Sc atom), fcc Pt and tetragonal In.", "Our list of phases has no other structure of this formula, so none was compared."], "structure": {"cell": {"a": 4.262, "b": 15.849, "c": 7.924}, "sites": [["Sc", "4c", 0, 0.365, 0.25], ["Pt", "4c", 0, 0.7361, 0.25], ["In", "4a", 0, 0, 0], ["In", "4c", 0, 0.5594, 0.25], ["In", "8f", 0, 0.1805, 0.0501]], "relaxed_in": "r²SCAN", "before_relaxation": {"source": "a calculated one from the Alexandria database", "space_group": "Cmcm", "cell": {"a": 4.295, "b": 16.045, "c": 7.938}, "sites": [["Sc", "4c", 0, 0.3644, 0.25], ["Pt", "4c", 0, 0.7353, 0.25], ["In", "4a", 0, 0, 0], ["In", "4c", 0, 0.5589, 0.25], ["In", "8f", 0, 0.1799, 0.0489]]}}, "values": {"formation_energy_eV_per_atom": -0.477, "energy_above_hull_meV_per_atom": 78, "cohesive_energy_eV_per_atom": 3.69, "band_gap_eV": 0.0, "states_at_fermi_level_per_eV_per_atom": 0.26, "unenhanced_sommerfeld_coefficient_mJ_per_K2_per_mol_of_atoms": 0.61, "density_g_per_cm3": 8.68, "volume_Å3_per_atom": 22.3, "magnetic_order": "none", "formation_energy_with_spin_orbit_eV_per_atom": -0.473, "band_gap_with_spin_orbit_eV": 0.0, "states_at_fermi_level_with_spin_orbit_per_eV_per_atom": 0.26, "dimensions_of_bonding": 3, "is_polar": false, "nearest_neighbours_Å": {"Pt–In": 2.72, "In–In": 2.89, "Sc–Pt": 2.95}, "neighbours": {"Sc": "2 Pt at 2.95 Å and 11 In at 3.08 to 3.61 Å", "Pt": "7 In (2 at 2.72 and 5 at 2.80 Å) and 2 Sc at 2.95 Å", "In1": "6 In (2 at 2.89 and 4 at 3.06 Å) and 4 Sc at 3.61 Å", "In2": "1 Pt at 2.80 Å, 8 In (4 at 3.06 and 4 at 3.28 Å) and 1 Sc at 3.08 Å", "In3": "3 Pt (1 at 2.72 and 2 at 2.80 Å), 6 In (1 at 2.89, 3 at 3.17 and 2 at 3.28 Å) and 3 Sc (2 at 3.27 and 1 at 3.33 Å)"}, "lowest_mixture_of_other_formulas": [{"formula": "ScIn3", "space_group": "Pm-3m", "share_of_atoms": 0.467, "formation_energy_eV_per_atom": -0.396, "structure_is_from": "the Materials Project"}, {"formula": "PtIn2", "space_group": "Fm-3m", "share_of_atoms": 0.4, "formation_energy_eV_per_atom": -0.608, "structure_is_from": "the Materials Project"}, {"formula": "Sc3Pt2In3", "space_group": "P-62m", "share_of_atoms": 0.133, "formation_energy_eV_per_atom": -0.958, "structure_is_from": "OQMD"}], "energy_above_that_mixture_meV_per_atom": 78}, "notes_on_the_results": {"notes": ["No lower state came from starting with parallel or opposed spins.", "Its electrons could fill whole bands, but these overlap the next by at least 1.90 eV."]}, "run_times": {"relaxation_and_ground_state": ["The learned potential PET-MAD, first guess at the structure, which DFT may not use (12 atoms): 15 s on 4 vCPUs (Intel Xeon).", "r²SCAN single point, 6 runs (12 atoms): from 16 s (144 k-points, light settings) to 54 s (144 k-points, spin-polarised, light settings) on 4 vCPUs (Intel Xeon), summing to 3.2 min.", "r²SCAN single point, 5 runs: from 15 s (12 atoms, 400 k-points) to 53 s (24 atoms, 72 k-points, spin-polarised, light settings) on 16 vCPUs (Intel Xeon), summing to 2.4 min.", "r²SCAN relaxation, 2 runs (12 atoms): 11 s (160 k-points, 7 steps) and 34 s (400 k-points, 6 steps) on 16 vCPUs (Intel Xeon).", "r²SCAN single point with band energies (12 atoms, 160 k-points, bands at 188 k-points): 23 s on 16 vCPUs (Intel Xeon).", "r²SCAN single point with density of states (12 atoms, 80 k-points, 640-point k-mesh for the density of states): 17 s on 16 vCPUs (Intel Xeon).", "r²SCAN+SOC single point with density of states (12 atoms, 80 k-points, 640-point k-mesh for the density of states): 43 s on 16 vCPUs (Intel Xeon).", "Together these used 86 vCPU-minutes."]}}